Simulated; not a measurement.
{"film": "amorphous In–Ga–Zn oxide (In:Ga:Zn = 5:1:3)", "defect": "one N in place of an O", "series": "N atoms in place of O in amorphous In–Ga–Zn oxide (In:Ga:Zn = 5:1:3), from site to site", "method": "Plane-wave PAW DFT in our DFT code, at the one k-point (¼, ¼, ¼) and at the film's own fixed lattice. r²SCAN found the structures, with the middle of a smooth cutoff at 330 eV in the searches and then at 540 eV. HSE06, DD-PBE0 and HISS are single points at those structures, at 510 eV. DD-PBE0 has 1/ε∞ = 0.255 of exact exchange, by the film's calculated ε∞, and HISS is a double range-separated hybrid. An even number of electrons was relaxed without spin, and then tested for a lower magnetic state in r²SCAN, but not in the hybrids. \"HSE06, relaxed\" is no single point, but has each structure converged again in HSE06. At each charge DFT relaxed starting structures about the site. Where a first round of those gave a form of the wanted sort, with an even number of electrons, a learned potential proposed more. The lowest form of that sort was taken, which needn't be the lowest in the cell. Where hops were searched, it then settled, step by step, into any lower minimum that it reaches with its charge kept, either over less than 0.2 eV or, if that minimum is no hop away, by a way no higher than its lowest hop. The film wasn't annealed about it. At −1 it's the ion N³⁻ at the chosen O's site, or within 2.5 Å of it. At 0 that N has one hole, and at +1 it's bonded to a neighbouring O, wherever the two then lie. A lone N with two holes, or one that is bonded to several O, wasn't searched. A single hole counts as trapped if two atoms have at least 0.45 of its spin in r²SCAN, by Hirshfeld's moments. r²SCAN tends to spread a hole, and to distort the film too little about it. It may find none where a hybrid would, and the hybrids' single points may bind one too weakly. That, or a missed form, would make the correlation energy U too low. A formation energy has the Fermi level at the same method's conduction edge, counts N from ½N₂ and O from ½O₂ at rest, and has Kumagai and Oba's correction for a charge's images. A level (q/q′) is the Fermi level at which those charges' lowest forms tie. Unless they say otherwise, levels are counted from the same method's conduction edge in the perfect cell, with its atoms at rest, so a positive one is in the band. The valence edge is that cell's highest filled level, and a level under it means that the holes would rather be in the band. Two charges' forms may lie at different places, and what is calculated from both then includes the energy of that move. The edges are from a 2×2×2 mesh through Γ. Electrons that spread over more than a quarter of the atoms are the band's, and give no value. Atoms' charges and spins, lengths and harmonic wavenumbers are r²SCAN's, the last with all but the defect's own atoms held. A free energy adds the ideal gases, those atoms' modes and an O₂'s spin states, less the chosen O's three modes for each O of the film that those atoms include or replace, and no other change in the film's vibrations or edges. To see whether the glass itself had relaxed, each of r²SCAN's forms was undone and relaxed, which can miss a gain. A form one hop away wasn't, and may include one. It's the end of a hop that was recorded, and others may end lower. In, Ga and Zn count as bonded to O, F or N within 2.65, 2.35 and 2.5 Å, and to Cl within 0.35 more. Two anions are bonded within 2.1 Å, or 2.3 with Cl. A metal's count of O leaves out an added O₂. Its bond to O is broken or made if it passes that length by 0.15 Å on both sides. Coordinates are in Å from the middle of the defect's anions, or from the O that has most of a lone hole, as are a form's distances to the chosen site and to other forms. The film's change leaves out any atom that is added or taken out, with its bonds.", "film's_making": "The film is modelled by 6 cubic, periodic and stoichiometric cells of 168 atoms, with no surface and no hydrogen of their own. A learned potential cooled each from a melt, at 10 K/ps from 1,900 to 700 K, at no pressure. 2 more of this film's cells were dropped for beginning to crystallise. r²SCAN relaxed the cells to zero pressure, though a cube keeps a shear stress of about 1 GPa, and aged them: it put a vacancy (neutral, and +2) or a proton at each O, or a hydride beside each metal atom, relaxed, undid that and relaxed again, and kept any form that was over 0.04 eV lower with no O–O or metal–metal bond. A wider search can still find lower ones. A sputtered or ALD film isn't made so, and its structure may differ.", "known_errors": "At 30 sites of ten such defects in three compositions, r²SCAN's search was repeated with up to twice the starts and other random shakes. Of their 55 forms, 51 kept their energy within 0.05 eV. The other four differed by 0.3 to 0.5 eV (20 to 35% of r²SCAN's mean gap), two each way, so a search can miss a lower form. In cells four times as large, relaxed again in r²SCAN at the lower cutoff and with no new search, 55 formation energies moved by 0.13 eV, and 39 levels by 0.12 (root mean squares; both about 9% of that gap). Those of charged added O, of two holes and of two trapped electrons moved by up to 0.5. At the same structures, 16 r²SCAN levels differed in VASP by 0.04 eV, and 47 formation energies by 0.08 (root mean squares; 3 and 6% of that gap). From each method's conduction edge, 27 two-electron levels of added O, and of N, F or Cl in an O's place, lay on average 0.60 eV higher in r²SCAN than in the RPA with G₀W₀'s edge, and 0.42 higher in HSE06 (20 and 14% of G₀W₀'s gap). DD-PBE0's and HISS's differed from the RPA's by 2 and 4% of it (root mean squares).", "lab_check": "No energy or level of this defect in an amorphous film was compared with a measurement, so those and their trends with composition are unchecked. In crystals, the enthalpies of making Zn₃N₂, GaN and InN from their metals' oxides and N₂, with O₂ given off, were compared with measured ones, at 298 K and with r²SCAN's harmonic modes. HSE06's were 8% too low (0.39 eV for each N; a root mean square), which misses our bar of 0.2 eV, DD-PBE0's 8%, r²SCAN's 6% and HISS's 3%. HSE06's changes between metals were off by 22% of the measured changes, within our bar of 50%. In crystalline ZnO, the (0/−1) level's depth under the conduction edge was compared with a measured optical threshold. HSE06's was 45% too shallow (0.95 eV), which misses our bar of 0.3 eV, r²SCAN's 72%, DD-PBE0's 30% and HISS's 27%, though a threshold can overstate a level's depth. There HSE06 puts most of the neutral form's hole on N, as is observed. The level's change between oxides is unchecked. HSE06's gap of amorphous InGaZnO₄ is 21% under measured ones, and DD-PBE0's and HISS's are 8 to 9% over.", "cell": {"atoms": "In40 Ga8 Zn24 O96", "side_Å": 12.97, "film's_density_g/cm³": 6.31}, "site": "cell 2, site 151 (GaZn2), an O that was chosen at random, apart from its cell's others", "that_O_in_the_perfect_film": {"its_metals_(and_how_many_O_each_has)": "Ga at 1.85 Å (4 O), Zn at 1.94 Å (4 O), Zn at 1.95 Å (4 O)", "Bader_charge_e": -1.31, "electron's_potential_energy_over_the_mean_at_O_eV": -0.36, "atoms_within_3.5_Å_of_it_xyz": "O 0.00 0.00 0.00; Ga 0.61 -1.64 -0.60; Zn 1.00 1.59 -0.46; Zn -1.10 0.22 1.59; In -2.34 -0.78 -1.37; O -0.92 -2.38 -1.34; O 1.50 -2.37 0.91; O -2.15 1.25 -1.66; O -0.85 -1.45 2.60; O 1.93 -1.69 -1.87; O 1.79 2.44 1.09; O 2.51 1.24 -1.78; O -2.72 1.27 1.51; Ga 2.69 -1.14 1.77; O 0.34 2.94 -1.72"}, "cell's_gap_eV": {"r²SCAN": 1.18, "HSE06": 2.23, "DD-PBE0": 2.97, "HISS": 3.12, "HSE06, relaxed": 2.28}, "calculated_static_permittivity_in_the_correction": 14.3, "charges": [{"charge": "+1", "starting_structures": "33", "it_is": "N bonded to an O", "bonds": ["O–N at 1.538 Å"], "its_anions": [{"atom": "O", "its_metals_(and_how_many_O_each_has)": "In at 2.11 Å (5 O), In at 2.57 Å (6 O)", "Bader_charge_e": -0.86}, {"atom": "N", "its_metals_(and_how_many_O_each_has)": "Zn at 1.97 Å (3 O), Ga at 1.97 Å (3 O), Zn at 1.97 Å (3 O)", "Bader_charge_e": -0.92}], "from_the_chosen_site_Å": 1.16, "film's_change": {"furthest_move": "O by 1.09 Å", "move_over_0.5_Å": "1 O", "bonds_broken": "2 In–O"}, "atoms_within_3.5_Å_xyz": "O -0.59 0.22 -0.45; N 0.59 -0.22 0.45; Zn 1.88 1.24 0.20; Zn -0.22 -0.21 2.25; In -1.61 -1.60 -0.77; Ga 1.38 -1.96 -0.02; In -2.06 2.06 0.57; O 1.18 2.56 -1.09; O -1.89 0.79 2.23; O -0.01 -2.98 -0.73; In 0.23 1.64 -2.72; O 1.39 -0.08 -2.97; O -2.58 -1.98 1.21", "its_own_atoms'_wavenumbers_cm⁻¹": [737, 607, 562, 456, 282, 268], "formation_energy_eV": {"r²SCAN": 4.96, "HSE06": 5.12, "DD-PBE0": 5.46, "HISS": 5.89, "HSE06, relaxed": 5.14}, "of_which_the_images'_correction_in_r²SCAN_eV": 0.09, "to_add_for_a_free_energy_eV": {"against": "1 bar of N₂ and 0.2 bar of O₂", "100 °C": -0.05}}, {"charge": "0", "starting_structures": "7, of which 1 shared their charge with a band, or had no bond to hold it", "its_anions": [{"atom": "N", "its_metals_(and_how_many_O_each_has)": "Ga at 1.90 Å (3 O), Zn at 1.91 Å (3 O), Zn at 1.93 Å (3 O)", "Bader_charge_e": -1.17, "spin": 0.73}], "atoms_with_at_least_0.1_of_the_hole's_spin": [{"atom": "N", "its_metals_(and_how_many_O_each_has)": "Ga at 1.90 Å (3 O), Zn at 1.91 Å (3 O), Zn at 1.93 Å (3 O)", "Bader_charge_e": -1.17, "spin": 0.73, "is_the_defect's_own_atom": true}], "from_the_chosen_site_Å": 0.11, "film's_change": {"furthest_move": "O by 0.15 Å"}, "atoms_within_3.5_Å_xyz": "N 0.00 0.00 0.00; Ga 0.54 -1.68 -0.70; Zn 0.97 1.57 -0.52; Zn -1.18 0.19 1.51; O -2.11 1.14 -1.65; O 1.43 -2.43 0.83; In -2.46 -0.89 -1.47; O -0.99 -2.45 -1.43; O -0.94 -1.50 2.55; O 1.76 2.42 1.04; O 1.87 -1.77 -1.96; O 2.48 1.19 -1.86; Ga 2.61 -1.20 1.70; O -2.81 1.21 1.47; O 0.31 2.90 -1.79; Zn 0.73 2.10 2.60; O 1.79 -0.11 2.94", "formation_energy_eV": {"r²SCAN": 4.24, "HSE06": 4.37, "DD-PBE0": 4.38, "HISS": 4.45, "HSE06, relaxed": 4.37}}, {"charge": "−1", "starting_structures": "25", "it_is": "a nitride ion", "its_anions": [{"atom": "N", "its_metals_(and_how_many_O_each_has)": "Ga at 1.89 Å (3 O), Zn at 1.97 Å (3 O), Zn at 1.99 Å (3 O), In at 2.19 Å (3 O)", "Bader_charge_e": -1.53}], "from_the_chosen_site_Å": 0.41, "film's_change": {"furthest_move": "O by 0.63 Å", "move_over_0.5_Å": "2 O", "bonds_broken": "2 In–O", "bonds_made": "1 In–O"}, "atoms_within_3.5_Å_xyz": "N 0.00 0.00 0.00; Ga 0.89 -1.63 -0.38; Zn -0.76 0.33 1.79; Zn 1.11 1.62 -0.30; In -1.92 -0.45 -0.95; O -2.02 1.57 -1.57; O -0.38 -2.83 -1.04; O 1.85 -2.23 1.17; O 2.21 -1.59 -1.68; O -0.52 -1.31 2.88; O -2.41 1.43 1.74; O 2.77 1.36 -1.52; O -3.08 -1.31 0.89; O 2.01 2.55 1.22", "its_own_atoms'_wavenumbers_cm⁻¹": [653, 534, 461], "highest_filled_Kohn–Sham_level,_where_it's_over_the_valence_edge_and_lies_at_the_defect,_from_the_conduction_edge_eV": {"r²SCAN": -0.9, "HSE06": -1.86, "DD-PBE0": -2.59, "HISS": -2.7, "HSE06, relaxed": -1.94}, "formation_energy_eV": {"r²SCAN": 3.79, "HSE06": 3.62, "DD-PBE0": 3.31, "HISS": 3.45, "HSE06, relaxed": 3.57}, "of_which_the_images'_correction_in_r²SCAN_eV": 0.09, "to_add_for_a_free_energy_eV": {"against": "1 bar of N₂ and 0.2 bar of O₂", "100 °C": -0.05}}], "between_the_charges'_forms_in_r²SCAN_Å": {"+1 and 0": 1.2, "+1 and −1": 0.9, "0 and −1": 0.5}, "levels_from_the_conduction_edge_eV": {"(+1/−1)": {"r²SCAN": -0.59, "HSE06": -0.75, "DD-PBE0": -1.08, "HISS": -1.22, "HSE06, relaxed": -0.78}, "(+1/0)": {"r²SCAN": -0.72, "HSE06": -0.75, "DD-PBE0": -1.09, "HISS": -1.44, "HSE06, relaxed": -0.77}, "(0/−1)": {"r²SCAN": -0.46, "HSE06": -0.76, "DD-PBE0": -1.06, "HISS": -1.0, "HSE06, relaxed": -0.8}}, "those_levels_over_the_valence_edge_eV": {"(+1/−1)": {"r²SCAN": 0.59, "HSE06": 1.48, "DD-PBE0": 1.89, "HISS": 1.9, "HSE06, relaxed": 1.5}, "(+1/0)": {"r²SCAN": 0.46, "HSE06": 1.49, "DD-PBE0": 1.88, "HISS": 1.68, "HSE06, relaxed": 1.51}, "(0/−1)": {"r²SCAN": 0.73, "HSE06": 1.48, "DD-PBE0": 1.9, "HISS": 2.12, "HSE06, relaxed": 1.48}}, "correlation_energy_U,_the_second_electron's_level_less_the_first's_eV": {"r²SCAN": 0.26, "HSE06": -0.01, "DD-PBE0": 0.02, "HISS": 0.44, "HSE06, relaxed": -0.03}, "stablest_of_these_charges_at_the_conduction_edge,_before_any_hop": {"r²SCAN": "−1", "HSE06": "−1", "DD-PBE0": "−1", "HISS": "−1", "HSE06, relaxed": "−1"}, "those_methods_agree_on_it": true, "formation_energy_of_this_site's_bare_vacancy,_before_any_settling_elsewhere,_by_charge_eV": {"+2": {"r²SCAN": 3.63, "HSE06": 3.74, "DD-PBE0": 4.39, "HISS": 4.75, "HSE06, relaxed": 3.8}, "0": {"r²SCAN": 4.15, "HSE06": 3.99, "DD-PBE0": 4.01, "HISS": 4.45, "HSE06, relaxed": 3.98}}, "energy_of_filling_it_from_½N₂,_with_electrons_at_the_conduction_edge_eV": {"from charge 0 to −1": {"r²SCAN": -0.36, "HSE06": -0.37, "DD-PBE0": -0.69, "HISS": -1.0, "HSE06, relaxed": -0.41}, "from charge +2 to −1": {"r²SCAN": 0.16, "HSE06": -0.12, "DD-PBE0": -1.08, "HISS": -1.3, "HSE06, relaxed": -0.23}}, "note_on_the_runs": "A run of rough relaxations has up to four, with the time of all and the steps of the longest.", "run_times": ["rough r²SCAN relaxations of a search, in our DFT code, 26 runs (168 atoms): 79 to 783 s each on 4 vCPUs (AMD EPYC, Intel Xeon).", "relaxations with a learned potential, and not DFT, 2 runs (168 atoms): 5 to 6 s each on one shared H100.", "r²SCAN relaxation and single point, in our DFT code, 5 runs (168 atoms): 330 to 424 s each on 8 vCPUs (AMD EPYC 9755, Intel Xeon).", "single points in HSE06, DD-PBE0, HISS, with the search for lower states, in our DFT code, 3 runs (168 atoms): 40 to 86 s each on one H100.", "HSE06 relaxation and single point, in our DFT code, 3 runs (168 atoms): 30 to 41 s each on one H100.", "r²SCAN force constants by finite differences, in our DFT code, 3 runs (168 atoms): 255 to 847 s each on 8 vCPUs (AMD EPYC, Intel Xeon).", "the molecule N₂ in each method, with its modes, in our DFT code (2 atoms): 208 s on 8 vCPUs (AMD EPYC 9755).", "the molecule O₂ in each method, in our DFT code (2 atoms): 43 s on one H200.", "rough r²SCAN relaxations of a search, in our DFT code (168 atoms): 31 s on 8 vCPUs (AMD EPYC).", "single points in HSE06, DD-PBE0, HISS, with the search for lower states, in our DFT code (168 atoms): 52 s on one H200.", "HSE06 relaxation and single point, in our DFT code (168 atoms): 25 s on one H200.", "single points in r²SCAN, HSE06, DD-PBE0, HISS, with the search for lower states, in our DFT code (168 atoms): 128 s on one H200.", "single points in HSE06, with the search for lower states, in our DFT code (168 atoms): 43 s on one H200."]}